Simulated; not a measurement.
{"formula": "LiBiMo2O8", "space_group": "I-4", "property": "spin–orbit splittings at the band edges", "method": {"name": "r²SCAN with spin–orbit coupling", "program": "dft", "known_error": "In our tests on 11 semiconductors with no atom heavier than tellurium, r²SCAN's split-off energies were typically 5% under the measured ones (in Carrier and Wei, arXiv:cond-mat/0403409), while its gaps are usually too narrow, and its spin splittings have had only one test against measurement (Sakano et al., arXiv:1205.3005)."}, "notes": ["The bands, and so the gap, were made self-consistent with spin–orbit coupling, with no atom moved.", "Coordinates of k are in the reciprocal axes of the conventional cell.", "The remaining notes are on the crystal's structure and ground state.", "With spin–orbit coupling a gap in r²SCAN is usually too narrow, so it needn't be nearer the real one than the gap without."], "structure": {"cell": {"a": 5.212, "c": 11.271}, "sites": [["Li", "2a", 0, 0, 0], ["Bi", "2c", 0, 0.5, 0.25], ["Mo", "2b", 0, 0, 0.5], ["Mo", "2d", 0, 0.5, 0.75], ["O", "8g", 0.1519, 0.2554, 0.835], ["O", "8g", 0.1543, 0.7603, 0.4134]], "relaxed_in": "r²SCAN", "starting_structure": "a calculated one from the Open Quantum Materials Database"}, "values": {"r²SCAN_gap_without_the_coupling_eV": 2.77, "r²SCAN_gap_with_the_coupling_eV": 2.47, "valence_top_at": "zone-boundary point k = (0.5, 0.5, 0.5)", "conduction_bottom_at": "near k = (0.06, 0.42, 0.02)", "valence_spin_splitting_meV": 13, "conduction_spin_splitting_meV": 220}, "ground_state": {"method": "r²SCAN", "program": "dft", "energy_above_hull_meV_per_atom": 9, "magnetic_order": "none"}, "notes_on_the_results": {"notes": ["Without the coupling, neither edge is a threefold level that lies clear of the other bands, so no split-off energy is given.", "Spins at the valence edge: the band's two branches lie 13 meV apart, with their spins along [0 0 1]. The edge is a valley away from the k-points at which time reversal makes them meet, so it has no linear coefficient.", "Spins at the conduction edge: the band's two branches lie 222 meV apart. The edge is a valley away from the k-points at which time reversal makes them meet, so it has no linear coefficient. Of such points the band comes nearest to the edge at the zone-boundary point k = (0.5, 0, 0.5), 83 meV higher, near which its branches part by 2αk, with α of 0.55 eV Å roughly along [3 3 1], 0.14 along [2 2 −3], and next to nothing at right angles to both.", "The remaining notes are on the crystal's structure and ground state.", "Without spin–orbit coupling, a wide gap in r²SCAN of an oxide of Bi is typically within about 10% of the measured edge of absorption."]}, "run_times": {"this_property": ["r²SCAN+SOC single point with band energies (12 atoms, 75 k-points, with a search for the band edges over many further k-points): 65 s on 16 vCPUs (Intel Xeon)."]}}